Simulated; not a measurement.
{"material": "amorphous SiO₂/largely crystalline HfO₂ with an oxide layer of Bi, at 10.9×10¹⁴ cations/cm²", "family": "thinner and thicker dipole layers between amorphous silica and largely crystalline hafnia", "design": {"dopant": "Bi", "codopant": null, "share": 50, "cations": 12}, "added_cations_1e14_per_cm2": {"Bi": 10.88}, "method": "Learned potentials made this structure. NEP89 quenched the two films, and PET-MAD relaxed them, and then, with every mass set to 25 u, melted the middle of the stack at 5000 K, held it at 3200 K for 4.5 ps, cooled it to 1400 K in 9 ps and then to 100 K, and relaxed it. r²SCAN at 500 eV (PAW, Γ point, dipole correction) then relaxed it for up to 12 steps, towards 0.12 eV/Å. Atoms tagged 0 stayed where the potentials put them, and those tagged 2 moved as one body. The undoped stacks' and crystalline oxides' values were calculated beforehand in the DFT code, with the same PAW files. A threshold shift is the vacuum step of a blank, which is the same stack with a layer of HfO₂, less this stack's. The blank's layer has as many cations as this one. What HSE06 adds to the blank is taken from a blank with eight. No cell was tested for whether bonds still join the silica to the hafnia.", "check_against_measurements": "At this dose the method failed its check. With La, Al and Y, mean shifts from the blank were 0.37 V off, where predicting no shift gives 0.29, though the three came out in the measured order. From the stack with no layer, which wasn't the check's zero, they were 0.20 V off. The measured values were interpolated or scaled from other doses, and the other elements and quantities are unchecked at this one. No measured shift was compared for Bi.", "limits": "There is no silicon channel, gate metal or fixed charge, and the layer was put at the interface by hand. The potentials have no explicit long-range electrostatics. PET-MAD's energies favour large dipoles more than r²SCAN's do, so it probably exaggerates differences between layers. The slab's free faces can set its gap. The melt's height is fixed by an assumed volume for each oxide, which the added thickness mostly repeats.", "note": "This is one small glass. Its step scatters from glass to glass by 0.6 to 1.2 V, depending on the layer, so only the mean of many is a prediction. A state's shares are as the DFT code divides it among the atoms, and another division would give other shares.", "zero_of_the_shifts": "The blank only adds HfO₂ to HfO₂, which should shift nothing, yet its vacuum step lies 0.41 ± 0.05 V from that of the stack with no layer, for an unknown cause. So the zero of these shifts is unsure by about that much, and those from the blank were mostly more negative than the measured ones.", "threshold_shift_of_all_cells_V": {"mean": -0.987, "standard_error": 0.062, "cells": 127, "mean_from_the_stack_with_no_layer": -0.577}, "r2SCAN": {"vacuum_step_hafnia_less_silica_eV": -0.727, "slab_gap_eV": 2.974, "highest_filled_state_shares": {"O": 0.82, "Si": 0.01, "Hf": 0.01, "Bi": 0.17}, "lowest_empty_state_shares": {"O": 0.44, "Si": 0.0, "Hf": 0.05, "Bi": 0.51}, "threshold_shift_V": -0.33, "largest_force_left_eV_per_angstrom": 0.107, "dopants": {"Bi": {"effective_coordination_number": 3.7, "oxygen_bond_angstrom": 2.202, "share_of_its_oxygens_on_Si": 0.16, "share_of_its_oxygens_on_Hf": 0.74}}, "Si_O_Si_bridges": 44, "oxygens_on_one_Si": 8, "O_O_bonds": 0}, "structure_from_the_learned_potentials": {"cell_angstrom": [10.5, 10.5, 31.0], "elements": "O Si O O Si O O O Si O O O Si Si O O Si O O Si Si Si O O O O O O O Si Si O O Si O Si Si O Si O O O O O O O Si O O Si O Si O Si O Si O O O Si O O O Si O O Si Si O O O O O O Hf O O Hf O Hf O Hf O O Hf O O O O O O Hf O O Hf Hf O O Hf O Hf O O O O O O Hf Hf Hf O Hf O Hf Hf O Hf O O O O Hf O O O Hf Hf O O Hf O O O Hf O O Hf O O O Hf O O O O O O Bi O O O O Bi Bi O O Bi O Bi Bi O O Bi Bi Bi O O O Bi O O O Bi Bi", "tags": "111010011110011110000000011011011100110100001000111110100110100100001011222122221211212122112121111122112111112221121122112212211222121112221221111111111111111111111111111111", "positions_angstrom": [[0.611, 9.162, 11.734], [0.482, 7.565, 15.556], [5.988, 6.194, 8.993], [5.727, 4.44, 7.207], [2.944, 8.277, 10.741], [9.86, 3.636, 5.807], [4.069, 10.345, 7.546], [7.653, 7.824, 10.42], [10.294, 10.461, 11.189], [6.87, 3.903, 9.609], [5.818, 7.676, 12.439], [3.89, 1.062, 5.204], [5.192, 7.603, 5.992], [6.113, 0.994, 10.811], [0.856, 5.192, 10.038], [3.248, 5.715, 9.008], [1.696, 6.227, 9.124], [2.062, 2.992, 5.556], [9.553, 6.292, 5.965], [6.739, 4.906, 8.365], [4.602, 10.347, 6.001], [10.162, 10.208, 6.433], [0.714, 2.523, 7.744], [4.682, 3.587, 5.119], [3.867, 2.398, 7.462], [8.477, 2.511, 14.545], [3.188, 9.804, 11.136], [0.279, 1.008, 5.636], [8.992, 2.401, 9.124], [8.488, 8.669, 9.286], [3.622, 2.554, 5.842], [1.8, 7.783, 9.665], [4.783, 1.364, 11.681], [7.036, 8.523, 11.77], [6.201, 0.14, 6.168], [4.479, 6.776, 8.835], [0.881, 7.73, 12.458], [0.487, 1.066, 10.169], [4.22, 1.172, 8.488], [3.129, 1.374, 9.659], [7.399, 4.626, 5.231], [4.439, 8.884, 5.294], [8.222, 4.952, 7.678], [5.248, 6.187, 5.197], [5.678, 1.118, 9.238], [1.017, 6.368, 7.673], [5.783, 4.693, 5.615], [9.318, 7.638, 8.301], [10.412, 6.496, 12.016], [0.007, 4.952, 11.425], [2.474, 7.453, 12.079], [3.251, 0.935, 11.22], [5.445, 7.865, 20.114], [8.778, 4.847, 6.132], [6.524, 10.009, 11.312], [7.301, 9.563, 6.671], [8.658, 9.953, 5.892], [10.434, 10.46, 22.183], [1.414, 6.315, 15.991], [10.303, 7.266, 7.057], [7.356, 2.005, 11.164], [10.142, 0.188, 7.987], [4.367, 7.405, 7.362], [8.136, 3.149, 10.274], [7.586, 9.566, 8.274], [0.325, 8.695, 6.403], [10.347, 1.604, 8.755], [0.586, 2.57, 6.128], [9.039, 4.263, 11.045], [6.732, 8.081, 6.268], [9.171, 9.77, 10.256], [4.346, 7.824, 10.059], [8.759, 9.521, 23.866], [5.26, 6.798, 24.066], [1.76, 8.272, 25.451], [8.612, 8.178, 20.085], [3.501, 1.877, 25.875], [0.006, 0.436, 24.345], [5.253, 4.269, 23.869], [0.006, 5.685, 24.352], [0.732, 7.988, 21.038], [5.262, 8.272, 25.456], [2.795, 8.156, 19.22], [5.628, 0.023, 14.998], [7.007, 0.434, 24.352], [4.264, 2.862, 19.851], [7.005, 1.874, 25.88], [2.323, 0.355, 15.091], [0.01, 9.568, 25.818], [1.757, 6.798, 24.063], [2.603, 5.253, 19.644], [4.278, 4.455, 18.487], [1.756, 1.548, 24.059], [7.348, 5.695, 14.105], [8.754, 3.021, 25.456], [1.877, 9.363, 21.844], [3.598, 0.311, 22.133], [0.546, 1.933, 16.526], [3.399, 6.163, 16.03], [7.173, 5.406, 22.23], [1.754, 3.02, 25.452], [7.013, 9.568, 25.828], [3.391, 5.53, 22.204], [3.574, 8.217, 21.925], [3.509, 7.128, 25.875], [10.254, 2.691, 21.758], [5.017, 10.42, 19.917], [1.443, 0.208, 16.858], [7.881, 3.562, 18.701], [3.377, 1.066, 19.762], [0.006, 1.873, 25.876], [3.507, 5.685, 24.35], [8.758, 6.799, 24.064], [5.286, 9.45, 21.688], [10.496, 1.349, 20.288], [8.756, 1.551, 24.063], [8.541, 9.6, 21.71], [3.198, 4.273, 16.846], [3.512, 9.57, 25.827], [0.011, 7.126, 25.88], [9.778, 2.956, 19.182], [8.906, 4.214, 21.689], [5.265, 9.519, 23.87], [5.257, 1.547, 24.066], [5.371, 5.379, 20.266], [8.76, 8.272, 25.453], [7.006, 5.684, 24.354], [6.116, 4.07, 17.886], [8.691, 0.434, 20.199], [3.506, 0.434, 24.349], [6.997, 4.316, 25.83], [1.763, 9.519, 23.866], [0.059, 5.369, 22.134], [5.254, 3.022, 25.455], [7.679, 1.794, 17.739], [10.406, 10.242, 18.443], [3.701, 6.736, 20.513], [8.748, 4.271, 23.872], [7.011, 7.124, 25.881], [1.754, 4.269, 23.869], [7.116, 6.748, 20.65], [10.499, 4.316, 25.826], [3.502, 4.319, 25.827], [6.918, 0.21, 22.232], [1.686, 2.283, 19.164], [8.099, 8.688, 13.018], [4.414, 6.421, 17.778], [0.147, 7.987, 19.071], [0.842, 7.982, 14.028], [7.421, 3.064, 20.736], [8.418, 9.984, 15.636], [9.824, 0.829, 12.478], [5.532, 3.597, 21.586], [5.688, 5.619, 12.812], [3.709, 8.253, 15.932], [8.454, 5.327, 19.947], [0.736, 3.641, 17.695], [0.708, 3.974, 12.468], [8.186, 10.366, 18.008], [3.859, 9.654, 14.302], [7.018, 8.186, 22.058], [9.424, 7.145, 15.669], [4.446, 8.796, 18.058], [7.636, 7.905, 14.991], [7.332, 3.92, 15.581], [3.148, 0.233, 17.922], [8.773, 4.365, 17.011], [2.25, 1.484, 12.301], [0.678, 2.141, 13.571], [4.41, 5.804, 14.392], [1.689, 0.168, 20.381], [0.818, 8.817, 16.506], [7.576, 0.621, 14.05], [1.784, 4.168, 21.596]]}, "structure_after_r2SCAN": {"cell_angstrom": [10.5, 10.5, 31.0], "elements": "O Si O O Si O O O Si O O O Si Si O O Si O O Si Si Si O O O O O O O Si Si O O Si O Si Si O Si O O O O O O O Si O O Si O Si O Si O Si O O O Si O O O Si O O Si Si O O O O O O Hf O O Hf O Hf O Hf O O Hf O O O O O O Hf O O Hf Hf O O Hf O Hf O O O O O O Hf Hf Hf O Hf O Hf Hf O Hf O O O O Hf O O O Hf Hf O O Hf O O O Hf O O Hf O O O Hf O O O O O O Bi O O O O Bi Bi O O Bi O Bi Bi O O Bi Bi Bi O O O Bi O O O Bi Bi", "tags": "111010011110011110000000011011011100110100001000111110100110100100001011222122221211212122112121111122112111112221121122112212211222121112221221111111111111111111111111111111", "positions_angstrom": [[0.628, 9.178, 11.667], [0.634, 7.77, 15.57], [5.994, 6.2, 8.982], [5.727, 4.44, 7.207], [2.946, 8.281, 10.735], [9.86, 3.636, 5.807], [4.069, 10.345, 7.546], [7.685, 7.84, 10.432], [10.303, 10.481, 11.174], [6.873, 3.907, 9.609], [5.911, 7.698, 12.469], [3.89, 1.062, 5.204], [5.192, 7.603, 5.992], [6.114, 1.007, 10.804], [0.86, 5.209, 10.042], [3.251, 5.708, 8.991], [1.706, 6.23, 9.12], [2.062, 2.992, 5.556], [9.553, 6.292, 5.965], [6.739, 4.906, 8.365], [4.602, 10.347, 6.001], [10.162, 10.208, 6.433], [0.714, 2.523, 7.744], [4.682, 3.587, 5.119], [3.867, 2.398, 7.462], [8.887, 2.619, 14.409], [3.211, 9.811, 11.102], [0.279, 1.008, 5.636], [8.99, 2.401, 9.12], [8.5, 8.681, 9.286], [3.622, 2.554, 5.842], [1.816, 7.787, 9.646], [4.784, 1.364, 11.674], [7.098, 8.566, 11.784], [6.201, 0.14, 6.168], [4.479, 6.776, 8.835], [0.873, 7.772, 12.441], [0.492, 1.087, 10.163], [4.22, 1.172, 8.488], [3.127, 1.379, 9.645], [7.399, 4.626, 5.231], [4.439, 8.884, 5.294], [8.222, 4.952, 7.678], [5.248, 6.187, 5.197], [5.684, 1.128, 9.23], [1.017, 6.368, 7.673], [5.783, 4.693, 5.615], [9.318, 7.638, 8.301], [10.396, 6.539, 12.007], [0.005, 4.994, 11.427], [2.463, 7.47, 12.076], [3.247, 0.943, 11.206], [5.73, 8.14, 20.021], [8.778, 4.847, 6.132], [6.544, 10.031, 11.308], [7.301, 9.563, 6.671], [8.658, 9.953, 5.892], [10.71, 10.781, 22.081], [1.591, 6.514, 15.941], [10.303, 7.266, 7.057], [7.356, 2.025, 11.164], [10.142, 0.188, 7.987], [4.367, 7.405, 7.362], [8.146, 3.162, 10.27], [7.586, 9.566, 8.274], [0.325, 8.695, 6.403], [10.347, 1.604, 8.755], [0.586, 2.57, 6.128], [9.049, 4.274, 11.045], [6.732, 8.081, 6.268], [9.168, 9.807, 10.241], [4.351, 7.806, 10.072], [9.037, 9.87, 23.795], [5.537, 7.147, 23.994], [2.038, 8.621, 25.38], [8.937, 8.443, 20.046], [3.779, 2.225, 25.804], [0.284, 0.784, 24.274], [5.53, 4.617, 23.798], [0.284, 6.033, 24.281], [1.097, 8.265, 20.947], [5.539, 8.62, 25.385], [3.093, 8.395, 19.064], [5.91, -0.126, 14.898], [7.285, 0.783, 24.281], [4.517, 3.134, 19.819], [7.283, 2.222, 25.809], [2.685, 0.513, 15.056], [0.287, 9.916, 25.747], [2.035, 7.146, 23.992], [2.852, 5.541, 19.6], [4.547, 4.704, 18.438], [2.034, 1.897, 23.988], [7.492, 5.803, 14.208], [9.031, 3.369, 25.385], [2.153, 9.687, 21.784], [3.867, 0.632, 22.042], [0.879, 2.16, 16.335], [3.578, 6.317, 15.97], [7.45, 5.749, 22.148], [2.032, 3.368, 25.381], [7.29, 9.916, 25.757], [3.664, 5.862, 22.13], [3.858, 8.549, 21.822], [3.787, 7.477, 25.804], [10.514, 3.037, 21.522], [5.324, 10.704, 19.834], [1.762, 0.438, 16.778], [8.132, 3.812, 18.635], [3.676, 1.322, 19.673], [0.284, 2.222, 25.805], [3.785, 6.033, 24.279], [9.036, 7.147, 23.993], [5.568, 9.764, 21.607], [10.779, 1.605, 20.126], [9.034, 1.9, 23.992], [8.811, 9.918, 21.638], [3.399, 4.456, 16.848], [3.789, 9.919, 25.756], [0.288, 7.474, 25.808], [9.998, 3.04, 18.895], [9.187, 4.548, 21.641], [5.542, 9.867, 23.799], [5.535, 1.896, 23.995], [5.639, 5.653, 20.187], [9.038, 8.62, 25.382], [7.284, 6.032, 24.282], [6.355, 4.248, 17.8], [8.942, 0.702, 20.084], [3.784, 0.783, 24.278], [7.275, 4.665, 25.759], [2.041, 9.868, 23.794], [0.336, 5.688, 22.057], [5.531, 3.371, 25.384], [7.855, 2.036, 17.579], [10.691, 10.505, 18.355], [3.968, 7.048, 20.428], [9.026, 4.619, 23.801], [7.289, 7.473, 25.81], [2.032, 4.618, 23.798], [7.399, 7.055, 20.563], [10.777, 4.665, 25.755], [3.78, 4.668, 25.756], [7.2, 0.534, 22.157], [1.963, 2.511, 18.998], [8.178, 8.796, 13.005], [4.688, 6.621, 17.675], [0.45, 8.254, 18.995], [0.789, 8.1, 13.992], [7.702, 3.366, 20.671], [8.678, 10.144, 15.512], [9.84, 0.832, 12.475], [5.808, 3.899, 21.523], [5.895, 5.643, 12.853], [3.93, 8.371, 15.847], [8.747, 5.587, 19.849], [1.002, 3.855, 17.536], [0.709, 4.048, 12.494], [8.446, 10.638, 17.926], [4.083, 9.722, 14.184], [7.289, 8.506, 21.969], [9.584, 7.416, 15.876], [4.732, 9.012, 17.892], [7.795, 8.089, 15.058], [7.61, 3.919, 15.519], [3.473, 0.45, 17.834], [8.979, 4.582, 16.903], [2.23, 1.5, 12.253], [0.694, 2.235, 13.608], [4.511, 5.835, 14.334], [1.982, 0.429, 20.27], [1.111, 9.054, 16.424], [7.841, 0.727, 13.913], [2.073, 4.49, 21.513]]}, "run_times": ["melt and quench of 2 cells with the learned potential PET-MAD, 64 runs (174 atoms): 2,103 to 5,799 s each on 4 vCPUs (AMD EPYC, Intel Xeon).", "r²SCAN relaxation, 127 runs (174 atoms): 125 to 728 s each on 16 vCPUs (AMD EPYC, Intel Xeon).", "HSE06 single point, 4 runs (174 atoms): 515 to 901 s each on 16 vCPUs (AMD EPYC)."]}